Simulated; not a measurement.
{"formula": "ScNi2Pd", "space_group": "P4/mmm", "property": "relaxed structure and formation energy", "method": {"name": "r²SCAN", "program": "dft", "known_error": "On magnetic metals in our tests, it missed measured formation enthalpies by 0.08 eV per atom and volumes by 2% on average. Its competing phases and elements may have used any of our builds. Put on one zero, their energies agreed within 0.13 meV per atom in nine of ten, but about one magnetic run in fifty ended in another state."}, "notes": ["A learned potential took the relaxation's first steps, and DFT finished it. No distortion of lower symmetry was looked for, except any that an order of spins or orbitals brings, so the crystal may be unstable against one.", "The hull is built from a list of measured and predicted phases of these elements, in the same method. Most of those were relaxed by a learned potential and then loosely by DFT, which in a few left the potential's cell as it was.", "In our tests the cohesive energies of 22 transition metals missed by 0.4 eV per atom on average, and a compound carries its elements' errors in proportion.", "The states at the Fermi level are averaged over about 0.1 eV.", "The formation energy is relative to hcp Sc (ferromagnetic in r²SCAN, unlike the real metal; the moments lower that metal by about 40 meV per Sc atom), ferromagnetic fcc Ni and fcc Pd (ferromagnetic in r²SCAN, unlike the real metal; the moments lower that metal by about 10 meV per Pd atom).", "Our list of phases has no other structure of this formula, so none was compared."], "caution": "Some of these results are doubtful; see the notes after them.", "structure": {"cell": {"a": 3.788, "c": 3.774}, "sites": [["Sc", "1a", 0, 0, 0], ["Ni", "2e", 0, 0.5, 0.5], ["Pd", "1c", 0.5, 0.5, 0]], "relaxed_in": "r²SCAN", "before_relaxation": {"source": "a calculated one from the Alexandria database", "space_group": "P4/mmm", "cell": {"a": 3.829, "c": 3.814}, "sites": [["Sc", "1a", 0, 0, 0], ["Ni", "2e", 0, 0.5, 0.5], ["Pd", "1c", 0.5, 0.5, 0]]}}, "values": {"formation_energy_eV_per_atom": -0.503, "energy_above_hull_meV_per_atom": 54, "cohesive_energy_eV_per_atom": 4.86, "band_gap_eV": 0.0, "states_at_fermi_level_per_eV_per_atom": 0.79, "unenhanced_sommerfeld_coefficient_mJ_per_K2_per_mol_of_atoms": 1.86, "density_g_per_cm3": 8.24, "volume_Å3_per_atom": 13.54, "magnetic_order": "ferromagnetic", "kind_of_order_is_decided_in_this_method": true, "net_moment_μB_per_formula_unit": 0.55, "dimensions_of_bonding": 3, "is_polar": false, "nearest_neighbours_Å": {"Ni–Pd": 2.67, "Sc–Ni": 2.67}, "neighbours": {"Sc": "8 Ni at 2.67 Å and 4 Pd at 2.68 Å [cuboctahedron]", "Ni": "4 Sc at 2.67 Å, 4 Pd at 2.67 Å and 4 Ni at 2.68 Å [cuboctahedron]", "Pd": "8 Ni at 2.67 Å and 4 Sc at 2.68 Å [cuboctahedron]"}, "shortest_distances_of_other_pairs_Å": {"Sc–Sc": 3.77, "Pd–Pd": 3.77}, "lowest_mixture_of_other_formulas": [{"formula": "ScNi3", "space_group": "R-3m", "share_of_atoms": 0.667, "formation_energy_eV_per_atom": -0.401, "structure_is_by_analogy": true}, {"formula": "ScPd3", "space_group": "Pm-3m", "share_of_atoms": 0.333, "formation_energy_eV_per_atom": -0.867, "structure_is_from": "the Materials Project"}], "energy_above_that_mixture_meV_per_atom": 54}, "notes_on_the_results": {"notes": ["DFT often gives a metal weak moments that the real one lacks, so this one's may not be real."]}, "run_times": {"relaxation_and_ground_state": ["The learned potential PET-OMat, first guess at the structure, which DFT may not use (4 atoms): 8 s on 4 vCPUs (AMD EPYC).", "r²SCAN single point, 7 runs: from 5 s (4 atoms, 150 k-points, spin-polarised) to 20 s (8 atoms, 294 k-points, spin-polarised, light settings) on 4 vCPUs (AMD EPYC), summing to 66 s.", "r²SCAN single point (8 atoms, 1,960 k-points, spin-polarised): 21 s on 16 vCPUs (AMD EPYC).", "r²SCAN relaxation (4 atoms, 686 k-points, spin-polarised, 5 steps): 20 s on 4 vCPUs (AMD EPYC).", "r²SCAN relaxation, 2 runs (spin-polarised): 18 s (4 atoms, 3,920 k-points, 5 steps) and 31 s (8 atoms, 1,960 k-points, 4 steps) on 16 vCPUs (AMD EPYC).", "r²SCAN single point, 4 runs (spin-polarised, light settings): from 22 s (8 atoms, 294 k-points) to 63 s (4 atoms, 588 k-points) on 4 vCPUs (AMD EPYC), summing to 2.5 min.", "r²SCAN single point with band energies (4 atoms, 3,920 k-points, bands at 322 k-points, spin-polarised): 11 s on 16 vCPUs (AMD EPYC).", "Together these used 38 vCPU-minutes."]}}